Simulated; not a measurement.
{"formula": "ZnGeAsP", "space_group": "I2_12_12_1", "property": "surface energy and band edges", "of": {"face": "(0 0 1)", "termination": "half a plane of As, with ZnGe at 1.43 Å beneath it as cut"}, "method": {"name": "r²SCAN on a slab, with HSE06 for the band edges that are marked so", "program": "dft", "known_error": "In our tests on ten faces, ionisation energies were on average 0.4 eV off in HSE06 and 0.8 in r²SCAN, and up to 1.1 and 1.7 too low (MgO), and seven faces' affinities 0.3 and 0.4 eV off on average, and up to 0.9 and 1.2; the surface energy is untested."}, "notes": ["The band edges are the crystal's own, and leave out the face's states in the gap.", "The cut leaves half of one plane on each side, and a face that ends in a whole plane can have very different values.", "The cut breaks 6.5 Ge–As (2.42 Å) and 6.5 Zn–As (2.44 Å) bonds per nm², for the two new faces together.", "The slab is bare and stoichiometric. A learned potential (PET-OMat) chose its cut and starting positions, from which r²SCAN relaxed it, with its middle held. A reconstruction may have been missed.", "The remaining notes are on the crystal's structure and ground state.", "The gap in r²SCAN is typically 20 to 30% too narrow, by our tests."], "values": {"surface_energy_J_per_m2": 0.83, "ionisation_energy_eV": 5.27, "electron_affinity_eV": 4.08, "ionisation_energy_hse06_eV": 5.49, "electron_affinity_hse06_eV": 3.84, "gap_at_face_eV": 0.66, "empty_surface_states_below_conduction_bottom_eV": 0.53, "tensile_surface_stress_averaged_over_directions_N_per_m": 1.2, "outer_atoms_move_out_from_slab_middle_A": {"As": 0.1}}, "structure": {"cell": {"a": 5.534, "b": 5.574, "c": 10.975}, "sites": [["Zn", "4c", 0, 0.25, 0.1166], ["Ge", "4c", 0, 0.25, 0.6223], ["As", "4a", 0.7533, 0, 0.25], ["P", "4b", 0.25, 0.992, 0]], "relaxed_in": "r²SCAN", "starting_structure": "a calculated one from the Materials Project", "slab": {"atoms": 64, "thickness_A": 21.9, "surface_cell": {"a": 5.57, "b": 11.07, "gamma": 90.0}}}, "ground_state": {"method": "r²SCAN", "program": "dft", "energy_above_hull_meV_per_atom": 7, "magnetic_order": "none"}, "notes_on_the_results": {"notes": ["Relaxing forms new As–As bonds of 2.50 Å."]}, "run_times": {"this_property": ["The learned potential PET-OMat, first guess at the structure, which DFT may not use (8 atoms): 12 s on 4 vCPUs (Intel Xeon).", "The learned potential PET-OMat, screening and relaxations of candidate slabs, 3 runs (at most 128 atoms): from 45 s (1 face) to 2.6 min (14 faces) on 16 vCPUs (Intel Xeon), summing to 4.5 min.", "r²SCAN single point, 32 runs: from 18 s (16 atoms, 105 k-points) to 6.8 min (80 atoms, 54 k-points, cell with vacuum) on 16 vCPUs (AMD EPYC), summing to 51 min.", "r²SCAN single point, 8 runs: from 10 s (8 atoms, 63 k-points) to 55 s (16 atoms, 126 k-points) on 4 vCPUs (AMD EPYC), summing to 3.2 min.", "r²SCAN relaxation in a fixed cell, 14 runs (cell with vacuum): from 23 s (24 atoms, 9 k-points, 5 steps) to 7.5 min (80 atoms, 24 k-points, 6 steps) on 16 vCPUs (AMD EPYC), summing to 27 min.", "r²SCAN single point with band energies, 4 runs (cell with vacuum): from 87 s (40 atoms, 25 k-points, bands at 20 k-points) to 4.6 min (80 atoms, 15 k-points, bands at 17 k-points) on 16 vCPUs (AMD EPYC), summing to 11 min.", "r²SCAN single point with band energies, 2 runs (8 atoms, bands at 1 k-point): 8 s (48 k-points) and 12 s (5×5×5 k-mesh) on 4 vCPUs (AMD EPYC).", "HSE06 single point with band energies (8 atoms, 5×5×5 k-mesh, bands at 4 k-points): 42 s on 16 vCPUs (AMD EPYC).", "HSE06 single point, 6 runs (cell with vacuum): from 9.5 min (24 atoms, 9 k-points) to 3.4 h (48 atoms, 6 k-points) on 16 vCPUs (AMD EPYC), summing to 5.4 h.", "Together these used 112 vCPU-hours.", "These runs were for 7 cuts of its faces together."]}}